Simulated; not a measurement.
{"material": "amorphous Ni₇₆P₁₄Ta₁₀", "nominal_atomic_percent": {"Ni": 76.0, "P": 14.0, "Ta": 10.0}, "how_its_cells_were_made": "The learned potential PET-MAD-S 1.6 cooled 6 melts of about 100 atoms (starting temperature 1900 to 2100 K) at 20 to 23 K/ps, with its pressure corrected to DFT's, to 45% of their starting temperature, and then to 300 K in a few ps. VASP, in r²SCAN at one k-point, with collinear spin from a ferromagnetic start, then relaxed each glass's atoms and volume at 0 K. So fast a quench leaves more disorder than a real glass has, and the composition may really crystallise or unmix.", "cell": "Number 3 of 6. One cell's values scatter about the glass's.", "atoms_in_the_cell": {"Ni": 76, "P": 14, "Ta": 10}, "structure": {"method": "A learned potential's quench, relaxed in r²SCAN by VASP.", "cubic_cell_side_angstrom": 10.433, "positions_angstrom": {"Ni": [[3.39, 7.51, 10.27], [8.02, 1.63, 2.16], [0.26, 8.11, 2.42], [2.78, 5.02, 10.33], [2.05, 6.0, 8.25], [7.36, 9.31, 1.82], [5.76, 0.74, 2.6], [0.45, 4.52, 10.07], [7.61, 10.37, 3.91], [6.13, 7.4, 0.67], [2.28, 6.15, 1.9], [0.87, 3.2, 5.56], [10.01, 1.87, 7.09], [2.47, 6.49, 5.7], [6.86, 4.96, 0.19], [8.14, 0.44, 6.23], [6.11, 7.16, 7.03], [3.49, 3.37, 1.79], [1.14, 0.68, 5.76], [4.59, 1.5, 0.57], [1.82, 2.06, 3.62], [0.87, 9.93, 10.42], [3.68, 3.98, 8.17], [1.21, 3.38, 1.53], [4.89, 3.69, 10.22], [1.33, 10.05, 3.48], [6.44, 4.58, 4.7], [1.88, 8.89, 5.9], [4.64, 6.34, 3.96], [6.34, 2.1, 8.93], [0.23, 5.4, 6.16], [9.16, 10.26, 0.56], [10.16, 9.76, 7.25], [8.99, 3.72, 1.26], [4.32, 2.26, 3.98], [2.58, 4.36, 4.12], [2.36, 8.85, 1.5], [10.42, 3.88, 3.43], [6.81, 0.52, 0.3], [3.66, 7.78, 7.68], [2.48, 2.73, 10.02], [2.52, 7.82, 3.7], [0.28, 7.47, 4.82], [7.55, 9.14, 7.87], [9.56, 8.44, 9.14], [2.9, 2.25, 6.37], [1.23, 3.49, 8.02], [8.42, 7.97, 3.64], [8.77, 7.55, 0.96], [0.04, 1.98, 10.1], [6.83, 8.98, 5.57], [8.9, 3.61, 5.38], [3.84, 9.85, 3.21], [1.63, 8.65, 8.54], [5.91, 0.35, 7.26], [3.94, 1.68, 8.51], [8.49, 3.63, 9.22], [3.5, 10.33, 6.96], [3.26, 9.92, 9.7], [4.85, 9.47, 1.07], [7.52, 6.79, 9.04], [6.17, 3.33, 2.23], [10.12, 5.79, 1.94], [0.01, 1.32, 2.02], [5.88, 8.34, 3.3], [9.76, 9.57, 4.94], [6.98, 2.16, 4.54], [7.86, 5.29, 6.77], [7.66, 2.61, 7.05], [4.71, 5.57, 1.46], [4.62, 5.4, 6.39], [9.79, 5.99, 8.38], [5.35, 0.35, 4.97], [5.55, 8.55, 8.99], [8.88, 5.77, 4.38], [6.24, 4.37, 8.12]], "P": [[4.63, 4.31, 3.38], [9.43, 9.85, 2.73], [9.6, 3.98, 7.41], [7.16, 2.7, 0.37], [0.75, 7.39, 7.09], [5.22, 0.2, 9.3], [4.15, 7.62, 2.09], [8.17, 3.67, 3.32], [7.58, 8.87, 10.08], [1.04, 5.87, 3.68], [8.97, 5.61, 10.41], [3.09, 0.54, 4.85], [2.55, 4.45, 6.41], [6.7, 6.82, 4.89]], "Ta": [[0.86, 7.11, 0.01], [8.6, 0.79, 8.78], [2.38, 0.94, 1.37], [5.31, 2.74, 6.43], [1.5, 0.85, 8.42], [9.65, 1.53, 4.37], [7.21, 6.0, 2.44], [4.87, 6.02, 9.11], [8.74, 7.56, 6.48], [4.37, 8.43, 5.48]]}}, "density": {"method": "The volume that VASP's r²SCAN gave after the learned potential's quench.", "known_error": "Against 31 measured amorphous metals it was 3% high on average, and its root-mean-square error in a change was 9%.", "g_per_cm3": 9.8}}